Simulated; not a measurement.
{"formula": "TbPS", "space_group": "Pnma", "property": "lattice thermal conductivity", "of": {"temperature_K": 300}, "method": {"name": "the phonons' Boltzmann equation with three-phonon, four-phonon and isotope scattering, and wave-like tunnelling between branches, on forces from r²SCAN", "program": "Our DFT code, phono3py 4.13 and FourPhonon 1.3, with our own scripts for the force constants", "known_error": "In our test of r²SCAN near 300 K on 44 crystals that are bonded in three dimensions, it lay typically 13% above single crystals' measured values and 50% above polycrystals', and one in ten was off by a factor of 2."}, "notes": ["The crystal is taken as perfectly ordered, and any mixing of its elements on one kind of site, as in a solid solution, would usually lower the conductivity, and greatly if their masses differ widely.", "The conductivity is a mean over directions, for the perfect lattice as it is at 0 K, whether or not that survives to this temperature.", "The force constants were fitted to the forces in 58 randomly displaced supercells, with Born charges found by perturbation theory in our DFT code with r²SCAN.", "The strongest bonds set the cubic forces' share, which says little of a loosely held atom.", "The carriers' medians are weighted by the heat that each mode carries, and that of the free path needn't be the product of the other two. These medians follow whichever modes still carry the heat, so more scattering can raise them.", "The carriers' speed along a direction is only its part that way, and the figures that name no direction are of the mean.", "Branches are counted from the lowest at each wavevector.", "The phonons' mesh has 243 wavevectors, and a listed mode's share of the heat is that of all its equivalent wavevectors together. The modes nearest Γ also stand for the longer waves that the mesh misses, so their shares, and those of the lowest frequencies, depend on the mesh.", "Tunnelling between branches is in the conductivity, and is left out of the shares of the heat and of the medians.", "The 4f levels of Tb, which scatter phonons and hold heat in a real crystal, are left out.", "An element's sites are numbered in the order in which the structure lists them.", "Wavevectors q are in the reciprocal axes of the conventional cell.", "Our tests of these vibrations against measurement had no crystal with a partly filled 4f shell in the core.", "The remaining notes are on the crystal's structure and ground state.", "Tb is calculated as trivalent, with its 4f electrons held in the core, so their moment and levels are left out. Its PAW file is pslibrary's, regenerated with an added f projector that was set by agreement with VASP."], "structure": {"cell": {"a": 5.392, "b": 5.349, "c": 16.757}, "sites": [["Tb", "4c", 0.0136, 0.25, 0.1469], ["Tb", "4c", 0.4848, 0.25, 0.862], ["P", "8d", 0.2037, 0.539, 0.9973], ["S", "4c", 0.01, 0.25, 0.3162], ["S", "4c", 0.4861, 0.25, 0.689]], "relaxed_in": "r²SCAN", "starting_structure": "a calculated one from the Materials Project"}, "values": {"conductivity_W_per_m_K": 6.3, "conductivity_by_axis_W_per_m_K": {"a": 7.0, "b": 8.6, "c": 3.3}, "isotopically_pure_conductivity_W_per_m_K": 6.4, "conductivity_in_100_nm_grains_W_per_m_K": 4.4, "conductivity_by_axis_within_one_100_nm_grain_W_per_m_K": {"a": 4.9, "b": 6.2, "c": 2.0}, "frequency_below_which_heat_is_carried_in_100_nm_grains_cm-1": {"50%": 79, "90%": 177}, "percent_of_heat_by_the_lowest_three_branches_in_100_nm_grains": 34, "lattice_thermal_diffusivity_mm2_per_s": 3.4, "isochoric_heat_capacity_MJ_per_m3_K": 1.86, "heat_carriers": {"median_free_path_nm": 34, "median_speed_km_per_s": 2.5, "median_lifetime_ps": 13, "percent_of_heat_capacity_that_carries_half_the_heat": 2.0}, "heat_carriers_along_the_best_direction": {"median_speed_km_per_s": 1.9, "median_lifetime_ps": 13, "percent_of_heat_capacity_that_carries_half_the_heat": 1.8}, "heat_carriers_along_the_worst_direction": {"median_speed_km_per_s": 1.9, "median_lifetime_ps": 21, "percent_of_heat_capacity_that_carries_half_the_heat": 0.31}, "frequency_below_which_heat_is_carried_cm-1": {"50%": 67, "90%": 146}, "percent_of_heat_by_frequency_cm-1": {"0 to 25": 8, "25 to 50": 27, "50 to 75": 21, "75 to 100": 18, "100 to 125": 8, "125 to 150": 8, "150 to 175": 2, "175 to 200": 1, "200 to 225": 1, "225 to 250": 1, "over 250": 4}, "percent_of_heat_by_branch": {"1": 18, "2": 16, "3": 11, "4": 5, "5": 8, "6": 6, "7 to 72": 37}, "modes_that_carry_the_most_heat": [{"branch": 5, "at": "q = (1/9, 1/9, 1/3)", "equivalent_wavevectors": 8, "frequency_cm-1": 57, "speed_km_per_s": 4.4, "lifetime_ps": 22, "percent_of_heat": 2.7}, {"branch": 3, "at": "q = (1/9, 1/9, 0)", "equivalent_wavevectors": 4, "frequency_cm-1": 49, "speed_km_per_s": 4.8, "lifetime_ps": 29, "percent_of_heat": 2.4}, {"branch": 1, "at": "q = (1/9, 1/9, 1/3)", "equivalent_wavevectors": 8, "frequency_cm-1": 35, "speed_km_per_s": 2.9, "lifetime_ps": 36, "percent_of_heat": 1.9}, {"branch": 2, "at": "q = (1/9, 0, 0)", "equivalent_wavevectors": 2, "frequency_cm-1": 19, "speed_km_per_s": 2.7, "lifetime_ps": 100, "percent_of_heat": 1.6}, {"branch": 2, "at": "q = (0, 1/9, 1/3)", "equivalent_wavevectors": 4, "frequency_cm-1": 32, "speed_km_per_s": 3.2, "lifetime_ps": 41, "percent_of_heat": 1.6}, {"branch": 2, "at": "q = (0, 1/9, 0)", "equivalent_wavevectors": 2, "frequency_cm-1": 19, "speed_km_per_s": 2.8, "lifetime_ps": 87, "percent_of_heat": 1.4}, {"branch": 3, "at": "q = (1/9, 0, 0)", "equivalent_wavevectors": 2, "frequency_cm-1": 38, "speed_km_per_s": 5.2, "lifetime_ps": 24, "percent_of_heat": 1.4}, {"branch": 1, "at": "q = (1/9, 0, 1/3)", "equivalent_wavevectors": 4, "frequency_cm-1": 26, "speed_km_per_s": 2.7, "lifetime_ps": 52, "percent_of_heat": 1.4}], "heat_capacity_weighted_anharmonic_linewidth_percent_of_frequency": 0.9, "cubic_forces_at_classical_thermal_displacements_percent_of_harmonic": 17, "four_phonon_percent_of_heat_carrying_phonons_scattering": 5, "tunnelling_percent_of_conductivity": 3}, "ground_state": {"method": "r²SCAN", "program": "our DFT code", "energy_above_hull_meV_per_atom": 0, "magnetic_order_without_4f_moments": "none"}, "notes_on_the_results": {"notes": ["The conductivity would be 6% higher without four-phonon scattering, and 1% lower in the relaxation-time approximation.", "Our own correction for the longest sound waves, which phono3py's mesh samples poorly, gives 11% of the conductivity.", "The grains' walls are taken to scatter every phonon. The conductivity in grains includes 0.18 W/(m K) of tunnelling, which was calculated again with the walls' scattering added to the modes' widths. The values by axis within one grain include tunnelling.", "By the fitted force constants, the lowest optical mode at Γ is 45 cm⁻¹, moving the atoms mostly along b, with 84% of its kinetic energy on Tb (42% on Tb2 and 42% on Tb1) and 16% on S; and the lowest mode of the waves that double the cell, at q = (0, 0, 1/2), is 27 cm⁻¹, moving the atoms mostly along a, with 74% of its kinetic energy on Tb (37% on Tb1 and 37% on Tb2), 14% on S and 12% on P. Under 40 cm⁻¹ the fit can be off by tens of cm⁻¹, and can hide a weak instability. A mode can be low because its atoms are heavy, so these shares needn't show which atom is held most loosely.", "A separate calculation of its harmonic spectrum, by frozen waves, found no imaginary mode at its own wavevectors.", "The remaining notes are on the crystal's structure and ground state.", "At its size, the gap in r²SCAN is typically 20 to 40% too narrow, by our tests, and can be under half the real one."]}, "run_times": {"this_property": ["Drawing of randomly displaced supercells: 2 s on 4 vCPUs (AMD EPYC).", "Our DFT code, r²SCAN single point, 62 runs: from 14 s (72 atoms, 6 k-points) to 51 s (120 atoms, 2×2×2 k-mesh) on 16 vCPUs, summing to 24 min.", "Our DFT code, r²SCAN DFPT permittivity and Born charges with their ground state (24 atoms, 100 k-points, 576-point k-mesh for the field's response in a reduced basis): 8.9 min on 16 vCPUs (AMD EPYC).", "phono3py and FourPhonon, phonon Boltzmann transport with three-phonon scattering and randomly sampled four-phonon processes, after a fit of force constants to given forces (24 atoms, 243 three-phonon q-points): 6.1 min on 16 vCPUs (AMD EPYC).", "Together these used 10 vCPU-hours."]}}